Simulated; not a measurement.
{"step": "MoO2(acac)2* → MoO2(CH3C(O)CC(CH3)O)(acac)* + H*", "covered_by": "C2H5*, 6 in the cell, or 3.4 a nm²", "abbreviations": {"acac": "acetylacetonate, C5H7O2"}, "face": "Mo(110)", "about": "Part of a network of reactions for the thermal atomic layer deposition of Mo on itself. The slab was cut from the crystal at rev-vdW-DF2's lattice (a = 3.149 Å), and is 6.7 Å thick, with its lowest 50% of atoms held. In rev-vdW-DF2's tests of this slab with Cl, CO and an adatom, a finer k-mesh than the energies' moved an energy of adsorption by up to 0.03 eV (1.5%), a wider cell (where the site was the same) by 0.02 eV (0.8%), and more held layers by 0.02 eV (0.9%), where the percentages are of those energies' mean size. ", "method": "Plane-wave PAW DFT in our DFT code. rev-vdW-DF2 made the structures and vibrations, from starts that learned potentials proposed, and r²SCAN+rVV10, optB88-vdW and RPBE are single points on those structures. optB88-vdW is close kin to rev-vdW-DF2, so their agreement shows little. RPBE has no dispersion, so it binds large fragments too weakly, to the slab and to each other. A star marks what is adsorbed. Energies are electronic, with no zero-point energy unless they say so. PET-MAD ran with D3 dispersion. The slab is Mo100, with its lowest 50 atoms held, in a cell of 1.75 nm² by 27.5 Å, with a dipole correction. Its k-mesh is 2×2 shifted for structures and 3×3 for energies, which are extrapolated from a Gaussian smearing of 0.2 eV. Each energy had a search for lower electronic states. rev-vdW-DF2's also tested for a magnet, and the other methods have spin only where it found one. In a bond or a structure the slab's atoms are marked (s) and the layer's (l), and z is from the slab's highest atom under the layer alone. Atoms count as bonded within 1.22 times the sum of their covalent radii plus 0.1 Å, and hollows of different stacking aren't told apart. Wavenumbers are with the slab held still, so by the reduced mass the stretch of a bond to one of its atoms is too low, by up to about half where that atom is much the lighter. The layer is held still too, so the stretch of a heavy atom's bond to one of its light atoms can be several times too low. The layer's copies are spectators, and whatever the equation names is added to them. Every structure has that same count, which stay whole on the slab but are arranged anew, and its energy is taken against the layer alone, as its own search arranged it, which needn't be the lowest way. What is added can squeeze the spectators into the rest of a small cell, which can cost more than on a wide face at this coverage. Only a metal atom that is added, bare or in a complex, may bond to spectators, and not if one of its ligands is their like. Any other bond to one counts as another species, and so as another step. Whether such a layer would form, or last at a process's temperature, isn't tested here. Each reactant and product is at its lowest found, in a cell of its own with the whole layer. But MoO2(acac)2* was sought by landing the free molecule, so a lower form may lie behind a barrier. A path may pass through such a form, and the values still count from the given one.", "the_layer_alone_in_rev-vdW-DF2": {"copies_by_their_bonds": {"C to 1 Mo; C to 3 Mo; H to 1 Mo": 3, "C to 1 Mo; C to 3 Mo; H to 1 Mo (×2)": 2, "C to 1 Mo; C to 3 Mo; H to 1 Mo (×3)": 1}}, "search": "The learned potential PET-MAD began 18 scans and 40 guesses with the bonds half made, tried tops in 64 further arrangements of the spectators, and refined the lowest. DFT tried 3 of its lowest paths, and a lower one may exist. Moves between sites, of the spectators too, are taken to be faster than the step.", "known_errors": ["Against 15 barriers of small molecules on Ru, Rh, Ir and NiAl, derived from measurements (three are those of functionals that match molecular beams, one of them RPBE), the mean absolute error was 0.41 eV (46% of the mean size) in rev-vdW-DF2, 0.50 (55%) in r²SCAN+rVV10, 0.35 (39%) in optB88-vdW and 0.16 (18%) in RPBE. On average rev-vdW-DF2 put the 7 from the gas 0.56 eV (77%) too low, the 5 splittings on the surface 0.29 eV (31%) too low and the 3 recombinations 0.28 eV (22%) too high. In rev-vdW-DF2, 29 differences between them of over 0.2 eV (0.87 on average) were 58% off, and 86% had the right sign. So rev-vdW-DF2 missed our pass mark (0.2 eV and 25%, with differences under 50% off and 85% right in sign). RPBE met it. Trends between faces are barely tested. No measured case had a halogen, a precursor or a large ligand, or was on Mo or a silicide.", "In all 26 whole reactions that were checked against tabulated enthalpies (of metal halides, carbonyls and RuO₄), all four methods put the way from the gaseous precursor to the film too far uphill, by a mean 1.6 to 1.9 eV a molecule (47% to 57% of the mean size). Their spread doesn't show this error, and how it's shared among the steps is unknown.", "That check is of clean faces. Among spectators only two values were checked, water's binding among O on Ru and CO's barrier to burning among O on Rh (with 0.44 of a layer, against the measured 0.5), and the mean absolute error was 0.18 eV (20% of the mean size) in rev-vdW-DF2, 0.33 (37%) in r²SCAN+rVV10, 0.18 (21%) in optB88-vdW and 0.27 (30%) in RPBE. These are too few for a pass.", "A lower arrangement may exist. A fragment that is no step's reactant has seldom had such a start.", "Of 161 random states and tops on covered faces, a search twice as long from another seed found one lower by over 0.1 eV for 29 (18%), by 1.12 eV at most, and only a higher one for 25. It found one for 1 of the 2 that had none.", "In 14 random cases with no spin in the narrower cells, VASP's r²SCAN+rVV10 gave the saddles' heights over their two ends within 0.008 eV of this program's on average (1.0% of their mean size), and 0.04 eV at worst."], "outcome": "The top is a saddle that was converged on DFT's forces, with a negative curvature along its mode. DFT relaxations from its two sides gave the structures before and after it. Those could stop at 0.05 eV/Å, so either may be a shelf and no true minimum.", "top_above_the_reactants_eV": {"covered": {"rev-vdW-DF2": 0.69, "r²SCAN+rVV10": 0.8, "optB88-vdW": 0.83, "RPBE": 0.76, "range": "0.14 eV, 18% of their mean size (0.14 eV without RPBE)"}, "clean": {"r²SCAN+rVV10": 0.68, "optB88-vdW": 0.68, "RPBE": 0.7}}, "top_above_the_free_molecule_eV": {"covered": {"rev-vdW-DF2": -4.35, "r²SCAN+rVV10": -4.93, "optB88-vdW": -4.35, "RPBE": -0.15, "range": "4.78 eV, 139% of their mean size (0.58 eV without RPBE)", "signs": "agree"}, "clean": {"rev-vdW-DF2": -5.41, "r²SCAN+rVV10": -5.99, "optB88-vdW": -5.27, "RPBE": -2.04}}, "rise_of_the_top_from_the_clean_face_eV": {"rev-vdW-DF2": 1.06, "r²SCAN+rVV10": 1.06, "optB88-vdW": 0.92, "RPBE": 1.89, "range": "0.97 eV, 79% of their mean size (0.14 eV without RPBE)", "signs": "agree"}, "entrance": "PET-MAD pressed the molecule through the layer onto the slab and lifted it off in several ways, and DFT relaxed only the highest point of the lowest one or two, with the height of its centre held and springs that keep its bonds from stretching far, which can raise it. A point whose layer then moved by over 0.8 Å is passed over, so the easiest way in may be lower. It lay 3.6 Å from the slab, and at -0.56 eV against the free molecule in rev-vdW-DF2. So no clear barrier over the gas was seen, but the potential may hide one further in. The layer moved by up to 0.3 Å in that relaxation, so a point further in may lie higher.", "rates": {"about": "By transition-state theory, at kT/h over the highest in free energy of the top and the two sides, with no tunnelling, diffusion or count of equivalent paths. Where two fragments meet, a constant is per site, and is to be multiplied by both coverages. The adsorbate's atoms vibrate harmonically on a rigid slab, with imaginary modes and those under 50 cm⁻¹ raised to that, which understates the entropy of what is loosely bound. They leave out the layer's own vibrations and the entropy of its arrangements. The products apart have no energy here, so no rise to them is counted.", "°C": [200, 300, 400], "forward": {"rev-vdW-DF2_zero_point_change_to_the_top_eV": -0.17, "rev-vdW-DF2_prefactor_over_the_top_at_300_°C_per_s": "1.2e+13", "log10_rate_constant_per_s": {"rev-vdW-DF2": [7.5, 8.5, 9.3], "r²SCAN+rVV10": [6.3, 7.6, 8.4], "optB88-vdW": [6.0, 7.3, 8.2], "RPBE": [6.8, 7.9, 8.8], "range": [1.5, 1.2, 1.1], "range_without_RPBE": [1.5, 1.2, 1.1]}}, "from_the_gas": {"about": "Of an ideal gas that is trapped at every collision, and then either leaves or takes this step, on 15 sites a nm². It assumes a free way to where the path begins, which may be a ready hole in the layer, so the real chance may be orders of magnitude lower.", "collisions_per_site_and_s_at_10_Pa": [4500.0, 4100.0, 3700.0], "log10_chance_per_collision_if_the_way_in_is_free": {"rev-vdW-DF2": [0.0, 0.0, 0.0], "r²SCAN+rVV10": [0.0, 0.0, 0.0], "optB88-vdW": [0.0, 0.0, 0.0], "RPBE": [-6.0, -6.5, -6.9], "range": [6.0, 6.5, 6.9], "range_without_RPBE": [0.0, 0.0, 0.0]}}}, "in_rev-vdW-DF2": {"apart": {"MoO2(acac)2*": "Mo to 4 Mo; C to 1 Mo (×2); C to 3 Mo; H to 1 Mo; O to 1 Mo; O to 3 Mo (×2)"}, "along_the_path": {"before": {"eV_against_the_top_on_the_structures_mesh": -0.61, "parting_C8–H9_Å": 1.13, "bonded": "Mo to 4 Mo; C to 2 Mo; H to 1 Mo; C to 1 Mo; O to 1 Mo; O to 3 Mo (×2)"}, "top": {"eV_against_the_top_on_the_structures_mesh": 0.0, "parting_C8–H9_Å": 1.56, "bonded": "Mo to 4 Mo; C to 1 Mo; C to 3 Mo; H to 2 Mo; C to 2 Mo; O to 1 Mo; O to 3 Mo (×2)"}, "after": {"eV_against_the_top_on_the_structures_mesh": -0.69, "parting_C8–H9_Å": 2.42, "bonded": "Mo to 4 Mo; C to 3 Mo; H to 3 Mo; C to 2 Mo; O to 1 Mo; O to 3 Mo (×2)"}}, "at_the_top": {"bonds_to_the_slab_Å": {"Mo1–Mo(s)": [2.61, 2.94, 2.99, 3.25], "C6–Mo(s)": [2.7], "C8–Mo(s)": [2.24, 2.39, 2.41], "H9–Mo(s)": [1.91, 2.14], "C10–Mo(s)": [2.19, 2.7], "O15–Mo(s)": [2.05], "O30–Mo(s)": [2.06, 2.09, 2.22], "O31–Mo(s)": [2.07, 2.1, 2.1]}, "own_bonds_Å": {"C2–C6": 1.5, "Mo1–O7": 2.07, "C6–O7": 1.31, "C6–C8": 1.44, "C8–C10": 1.54, "C10–C11": 1.52, "Mo1–O15": 2.11, "C10–O15": 1.43, "C16–C20": 1.51, "Mo1–O21": 2.08, "C20–O21": 1.29, "C20–C22": 1.4, "C22–C24": 1.4, "C24–C25": 1.51, "Mo1–O29": 2.11, "C24–O29": 1.28, "Mo1–O30": 2.21, "Mo1–O31": 2.06}, "bader_charge_e": -3.13, "bader_charges_e": {"Mo1": 1.68, "C2": 0.02, "C6": 0.64, "O7": -1.09, "C8": -0.5, "C10": 0.23, "C11": 0.03, "O15": -1.06, "C16": 0.02, "C20": 0.73, "O21": -1.13, "C22": -0.06, "C24": 0.76, "C25": 0.01, "O29": -1.12, "O30": -1.11, "O31": -1.1}, "work_function_eV": {"the_layer_alone": 3.22, "with_it": 3.06}, "wavenumbers_cm-1": "1115i 44 58 70 85 101 106 114 124 132 150 159 169 188 201 207 217 227 235 244 256 269 282 307 319 350 385 393 403 419 425 453 463 473 490 525 527 531 550 564 574 632 652 656 737 765 816 868 889 925 929 973 988 997 1004 1008 1010 1016 1044 1099 1177 1245 1259 1262 1328 1330 1339 1341 1343 1382 1394 1412 1412 1419 1421 1424 1425 1439 1500 1516 2891 2903 2936 2937 2957 2959 2991 2998 2999 3004 3040 3042 3102", "to_the_nearest_spectators_Å": ["H5–H(l) 2.20", "O30–H(l) 2.23", "H26–H(l) 2.24"], "structure_Å": "Mo1 0.00 0.00 2.16; C2 3.66 -1.86 3.25; H3 3.86 -1.55 4.29; H4 3.16 -2.84 3.29; H5 4.61 -1.95 2.70; C6 2.77 -0.82 2.63; O7 1.63 -0.64 3.26; C8 3.17 0.14 1.63; H9 4.66 0.52 1.35; C10 2.69 1.57 1.94; C11 3.25 2.21 3.20; H12 2.82 1.72 4.10; H13 4.34 2.13 3.23; H14 2.98 3.28 3.23; O15 1.27 1.67 1.96; C16 -2.11 2.42 5.16; H17 -1.24 2.89 5.63; H18 -2.87 2.23 5.92; H19 -2.51 3.15 4.43; C20 -1.69 1.17 4.44; O21 -0.72 1.32 3.60; C22 -2.32 -0.05 4.72; H23 -3.09 -0.05 5.49; C24 -1.94 -1.28 4.17; C25 -2.59 -2.55 4.68; H26 -3.38 -2.85 3.97; H27 -3.04 -2.42 5.67; H28 -1.85 -3.36 4.71; O29 -1.08 -1.45 3.24; O30 -2.02 0.16 1.28; O31 0.42 -1.77 1.20; Mo(s) 0.89 1.82 -0.04; Mo(s) 1.90 -0.86 0.08; Mo(s) -1.73 1.80 0.07; Mo(s) -0.88 -0.83 -0.16; Mo(s) 3.63 1.78 -0.04; Mo(s) 4.61 -0.76 -0.07; Mo(s) -3.56 -0.78 -0.01; Mo(s) 0.03 -3.40 -0.07; H(l) 5.12 -3.95 1.94; H(l) -3.98 -0.36 2.22; H(l) -3.17 -3.57 1.86"}}, "doubts": ["Some of these results are doubtful; see the notes after them."], "notes_on_the_results": {"doubts": ["In rev-vdW-DF2 1 of 4 starts of MoO2(acac)2* on the clean face didn't stay as they were. The lowest of those became MoO(acac)2* + O*, 0.04 eV below the given state, which may be short-lived."]}, "run_times": ["a search for a fragment's layers with the learned potential PET-MAD (233 atoms): 8,988 s on 16 vCPUs (AMD EPYC).", "anneals by molecular dynamics, and relaxations with a learned potential, and not DFT (142 atoms): 58 s on one shared H100.", "relaxations with a learned potential, and not DFT (142 atoms): 1 s on one shared H100.", "rev-vdW-DF2 relaxation of a slab in our DFT code, 4 runs (142 atoms): 191 to 238 s each on 16 vCPUs (AMD EPYC).", "rev-vdW-DF2 single point on a slab in our DFT code, with a search for lower electronic states, 2 runs (142 atoms): 90 to 806 s each on 16 vCPUs (AMD EPYC).", "a search for a fragment's poses with the learned potential PET-MAD (131 atoms): 2,301 s on 16 vCPUs (AMD EPYC).", "a search for a step's saddles with the learned potential PET-MAD, 2 runs (131 to 173 atoms): 603 to 2,375 s each on 16 vCPUs (AMD EPYC).", "a search for a fragment's poses among spectators with the learned potential PET-MAD (173 atoms): 3,095 s on 16 vCPUs (AMD EPYC).", "rev-vdW-DF2 search for a saddle and its ends in our DFT code, with the learned potential PET-MAD choosing the steps (173 atoms): 5,587 s on 16 vCPUs (Intel Xeon).", "a run of our DFT code that needed more memory, 2 runs (142 to 173 atoms): 247 to 438 s each on 16 vCPUs (AMD EPYC).", "rev-vdW-DF2 single point on a slab in our DFT code, with a search for lower electronic states, 2 runs (142 to 173 atoms): 358 to 542 s each on 32 vCPUs (AMD EPYC).", "r²SCAN+rVV10 single point on a slab in our DFT code, with a search for lower electronic states, 2 runs (142 to 173 atoms): 502 to 608 s each on 16 vCPUs (AMD EPYC).", "optB88-vdW single point on a slab in our DFT code, with a search for lower electronic states, 2 runs (142 to 173 atoms): 156 to 176 s each on 16 vCPUs (AMD EPYC).", "RPBE single point on a slab in our DFT code, with a search for lower electronic states, 2 runs (142 to 173 atoms): 120 to 141 s each on 16 vCPUs (AMD EPYC).", "rev-vdW-DF2 force constants of an adsorbate by finite differences in our DFT code, 6 runs (173 atoms): 1,369 to 5,321 s each on 16 vCPUs (AMD EPYC, Intel Xeon)."]}